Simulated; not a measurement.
{"formula": "Li3SrTcN3", "space_group": "R-3", "property": "refractive index and optical absorption", "method": {"name": "r²SCAN by independent particles, moved to HSE06's gap, without excitons, local fields, phonons or spin–orbit coupling", "program": "dft", "known_error": "In our tests on 54 crystals with direct gaps over 1.2 eV, it missed the refractive index measured below the gap by 3% on average, while Abbe numbers were about a quarter too high, and absorption near the edge was often only half the measured."}, "notes": ["The onsets share the error of HSE06's gap. In our tests on 150 semiconductors to which it gave 1 to 4 eV, HSE06 missed the measured gap by 0.3 eV on average, and was up to about 1 eV too narrow in ionic ones.", "Coordinates of k are in the reciprocal axes of the conventional cell."], "structure": {"cell": {"a": 5.895, "c": 19.234}, "sites": [["Li", "18f", 0.0255, 0.3933, 0.3684], ["Sr", "6c", 0, 0, 0.1627], ["Tc", "6c", 0, 0, 0.4395], ["N", "18f", 0.0029, 0.3044, 0.5919]], "relaxed_in": "r²SCAN", "starting_structure": "a guess, made by putting other elements into another crystal's structure, and relaxing or resizing it with learned potentials"}, "values": {"refractive_index_at_long_wavelengths": 2.81, "electronic_permittivity": 7.89, "refractive_index_at_589_nm": 3.02, "refractive_index_at_589_nm_by_polarisation": {"across c": 3.02, "along c": 3.23}, "birefringence_at_long_wavelengths": 0.31, "birefringence_at_589_nm": 0.207, "abbe_number": null, "onset_of_direct_absorption_at_1_per_μm_eV": 1.67, "onset_above_band_gap_eV": 0.06, "onset_of_direct_absorption_at_10_per_μm_eV": 1.72, "direct_absorption_at_589_nm_per_μm": 17, "efficiency_of_an_ideal_solar_cell_0.5_μm_thick_by_direct_absorption_percent": 28.2}, "ground_state": {"method": "r²SCAN", "program": "dft", "energy_above_hull_meV_per_atom": 0, "magnetic_order": "none"}, "notes_on_the_results": {"notes": ["Every transition is moved up by 0.56 eV, which makes the least direct gap 1.67 eV, as in HSE06. The band gap in HSE06 is 1.61 eV, and without phonons nothing is absorbed between the two.", "The transition across r²SCAN's least direct gap, at a point near k = (0.36, 0.28, 0.37), is weak: its Kane energy 2|p|²/m is 0.23 eV, as a mean over polarisations (0.07 across c and 0.54 along c). The first transition at that point whose mean Kane energy is 1 eV or more lies 1.85 eV higher. But absorption is strong just above that gap, so the transition across the least direct gap doesn't describe the edge.", "Up to 9 eV, the mean ε₂, smoothed by 0.1 eV, has 5 peaks, of which the lowest in energy and the most prominent are 5.9 at 2.6 eV, 7.1 at 3.9 eV, 9.1 at 5.0 eV and 6.9 at 6.2 eV.", "Light of 589 nm lies above the direct gap, so the index there is the real part of a complex one, which we haven't tested and which can change fast with the wavelength. The mean index doesn't rise from 656 nm to 486, where it is 3.29 and 2.76, so it has no Abbe number.", "Sunlight (AM1.5G) offers 25.3 mA/cm² above the band gap of 1.61 eV, of which a film 500 nm thick on a mirror, with no reflection at its front, absorbs 23.5 by direct transitions. With only the radiative loss of a perfect absorber with that gap, a film's efficiency would be 28.2%.", "The remaining notes are on the crystal's structure and ground state.", "At its size, the gap in r²SCAN is typically 20 to 40% too narrow, by our tests, and can be under half the real one."]}, "run_times": {"this_property": ["HSE06 single point with band energies (16 atoms, 81 k-points, bands at 5 k-points): 20 s on 16 vCPUs (AMD EPYC).", "r²SCAN single point with independent-particle optics (16 atoms, 98 k-points, 113 bands, k·p interpolation between the k-points): 31 s on 4 vCPUs (AMD EPYC).", "r²SCAN single point with independent-particle optics (16 atoms, 98 k-points, 1 k-point for the optics, 41 empty bands): 10 s on 4 vCPUs (AMD EPYC).", "Together these used 8.1 vCPU-minutes."]}}